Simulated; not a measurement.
{"title": "Y in place of Ga, by its depth in GaN(0001)-2×2 with Ga adatoms", "sort": "surface segregation", "process": "epitaxy on GaN from the vapour, or its doping, pretreatment or contamination", "equation": "Y (deep) + Ga (shallow) → Y (shallow) + Ga (deep)", "surface": "GaN(0001)-2×2 with Ga adatoms: the face that ends in Ga, with one adatom over a second-layer atom (the T4 site) and one rest atom in each 2×2 unit. It is clean.", "series": [{"series": "surface segregation, as the dopant changes (its sublattice: cation sites; crystal: GaN; face: (0001)-2×2 with metal adatoms; cover: none)", "what_changes": "the dopant", "here": "Y"}, {"series": "surface segregation, as the crystal changes (dopant: Y; its sublattice: cation sites; face: (0001)-2×2 with metal adatoms; cover: none)", "what_changes": "the crystal", "here": "GaN"}, {"series": "surface segregation, as the face changes (dopant: Y; its sublattice: cation sites; crystal: GaN; cover: none)", "what_changes": "the face", "here": "(0001)-2×2 with metal adatoms"}], "method": {"slab": "The slab has 10 atomic layers, and was built at the bulk's r²SCAN+rVV10 lattice constants. Its lowest two layers are held, as is the underside's ending of H on three dangling bonds in four and BF₃ on the fourth. The top's reconstruction and cover were chosen, and weren't tested against others. The dopant was relaxed from the lattice's sites. No other form, such as an interstitial, was searched for. For this record DFT relaxed all but the 45 held atoms of the slab's 144 (Ga₆₂YB₃N₆₀H₉F₉), in a periodic cell of 11.01 by 11.01 Å at 120° (1.05 nm²) that is 27.5 Å high.", "dft": "Plane-wave PAW DFT in our DFT code, with a cutoff of 570 eV (around which the plane waves fade out), a 2×2 mesh of k-points shifted from Γ by 0.5 and 0.5 of a step, Gaussian smearing of 0.02 eV and a dipole correction. Structures were converged on r²SCAN+rVV10's own forces, to 0.03 eV/Å unless a doubt says otherwise, by our optimiser, in which a learned potential only chooses the next point. Each energy is then a single point with a search for lower electronic states, magnetic ones included. The values in HSE06-D3(BJ), rev-vdW-DF2, RPBE and ωB97M-V are such single points on r²SCAN+rVV10's structures, and not those methods' own minima or saddles. RPBE has no dispersion term, so can put a state that dispersion binds, as it does a large adsorbed molecule, far too high.", "search": "Each slab was relaxed by DFT from the built lattice, with no search for rebuilt forms, so a lower form may exist."}, "known_errors": ["This sort of step missed our check against measurements. Against 6 measured segregation enthalpies on Si(001) and Ge(001), r²SCAN+rVV10 was off by 0.29 eV on average (53% of their mean size), and too low in 4. On the same structures the error was 0.30 eV (53%) in HSE06-D3(BJ), 0.26 eV (47%) in rev-vdW-DF2, 0.28 eV (51%) in RPBE. Of 9 differences over 0.3 eV between those cases, r²SCAN+rVV10 had the right sign in 8, and was off by 0.39 eV (72%) on average. The references are all one laboratory's, from growth that may not have reached equilibrium, and no compound was checked.", "On our structures, mostly of non-metals, VASP's single points repeated 133 of r²SCAN+rVV10's barriers to 0.008 eV on average (1% of their mean size), and 159 reaction energies to 0.012 eV (1%). A finer k-mesh moved such values by under 0.01 eV on average (under 1%), and by 0.17 eV at most.", "Segregation energies can depend more on the k-mesh than that average, where the dopant gives a carrier. A dopant can also give its carrier to the surface's own states, and its energy then needn't have levelled off by the deep reference's layer.", "Energies are electronic ones, extrapolated to no smearing, with no zero-point, thermal or entropy terms and no spin–orbit coupling. They hold for this slab and coverage, and the slab's size wasn't varied for this case."], "doubts": ["Some of these results are doubtful; see the notes after them."], "values": [{"quantity": "segregation energy to an adatom's place", "definition": "The neutral slab's energy with the Y atom there, less that with it in the fifth atomic layer, so it's negative where the shallower site is favoured. There is one Y atom to 105 Å² of the face, so neither state is the dilute bulk's. Where a layer has several such sites, the lowest counts.", "eV": {"r²SCAN+rVV10": 1.62, "HSE06-D3(BJ)": 1.75, "rev-vdW-DF2": 1.6, "RPBE": 1.48}, "agreement": "The slab's 3 methods with dispersion agree on the sign, and span 0.15 eV, or 9% of r²SCAN+rVV10's value. RPBE, without dispersion, has the same sign as r²SCAN+rVV10."}, {"quantity": "segregation energy to the top atomic layer (a site that bears an adatom)", "definition": "As for the value before, at this site.", "eV": {"r²SCAN+rVV10": -0.28, "HSE06-D3(BJ)": -0.15, "rev-vdW-DF2": -0.29, "RPBE": -0.33}, "agreement": "The slab's 3 methods with dispersion agree on the sign, and span 0.14 eV, or 50% of r²SCAN+rVV10's value. RPBE, without dispersion, has the same sign as r²SCAN+rVV10."}, {"quantity": "segregation energy to the top atomic layer (a threefold site)", "definition": "As for the value before, at this site.", "eV": {"r²SCAN+rVV10": -1.92, "HSE06-D3(BJ)": -1.79, "rev-vdW-DF2": -1.67, "RPBE": -1.71}, "agreement": "The slab's 3 methods with dispersion agree on the sign, and span 0.25 eV, or 13% of r²SCAN+rVV10's value. RPBE, without dispersion, has the same sign as r²SCAN+rVV10."}, {"quantity": "segregation energy to the third atomic layer", "definition": "As for the value before, at this site.", "eV": {"r²SCAN+rVV10": -0.02, "HSE06-D3(BJ)": 0.03, "rev-vdW-DF2": -0.09, "RPBE": -0.12}, "agreement": "The slab's 3 methods with dispersion lie on both sides of zero, and span 0.12 eV."}], "states": {"about": "All of these are r²SCAN+rVV10's, unless a key names another method. An atom's number is its place in the cell, and a bonded neighbour is any atom within about 1.3 times the sum of the covalent radii, which at a saddle can be a mere contact. A slab's gap and edges are those of the whole thin slab at its k-points, surface states and underside included, so they aren't the material's own. Those points omit Γ, so they can overstate even the slab's gap, and serve only to compare states. The dipole is the whole cell's, and is positive where its positive end is on top.", "each": [{"state": "Y in an adatom's place", "formula": "Ga₆₂YB₃N₆₀H₉F₉", "forms_relaxed_by_dft": 1, "bonded_neighbours_Å": {"Y143": "Ga1 2.83, Ga4 2.83, Ga6 2.83"}, "bader_charges_e": {"Y143": 1.28}, "gap_eV": {"r²SCAN+rVV10": 1.3, "HSE06-D3(BJ)": 1.72}, "band_edges_from_the_vacuum_eV": {"r²SCAN+rVV10": {"highest_filled": -3.67, "lowest_empty": -2.37}, "HSE06-D3(BJ)": {"highest_filled": -3.79, "lowest_empty": -2.07}}, "dipole_e_Å": 1.82, "positions_Å": "Ga1 3.68 0.02 19.19; Ga4 6.40 1.59 19.19; Ga6 3.68 3.16 19.19; Y143 4.58 1.59 21.36"}, {"state": "Y in the top atomic layer (a site that bears an adatom)", "formula": "Ga₆₂YB₃N₆₀H₉F₉", "forms_relaxed_by_dft": 1, "bonded_neighbours_Å": {"Y6": "N17 2.20, N20 2.20, N16 2.23, Ga143 2.87"}, "bader_charges_e": {"Y6": 1.94}, "gap_eV": {"r²SCAN+rVV10": 0.64, "HSE06-D3(BJ)": 1.04}, "band_edges_from_the_vacuum_eV": {"r²SCAN+rVV10": {"highest_filled": -4.27, "lowest_empty": -3.63}, "HSE06-D3(BJ)": {"highest_filled": -4.32, "lowest_empty": -3.28}}, "dipole_e_Å": 1.12, "positions_Å": "Y6 3.61 3.28 19.50; N16 4.57 1.62 18.37; N17 1.72 3.19 18.36; N20 4.63 4.87 18.36; Ga143 4.80 1.22 21.10"}, {"state": "Y in the top atomic layer (a threefold site)", "formula": "Ga₆₂YB₃N₆₀H₉F₉", "forms_relaxed_by_dft": 1, "bonded_neighbours_Å": {"Y3": "N17 2.24, N13 2.24, N15 2.24"}, "bader_charges_e": {"Y3": 2.01}, "gap_eV": {"r²SCAN+rVV10": 1.33, "HSE06-D3(BJ)": 1.81}, "band_edges_from_the_vacuum_eV": {"r²SCAN+rVV10": {"highest_filled": -4.75, "lowest_empty": -3.42}, "HSE06-D3(BJ)": {"highest_filled": -4.83, "lowest_empty": -3.02}}, "dipole_e_Å": 1.26, "positions_Å": "Y3 0.92 1.59 19.57; N13 1.86 -0.05 18.37; N15 -0.97 1.59 18.37; N17 1.86 3.23 18.37"}, {"state": "Y in the third atomic layer", "formula": "Ga₆₂YB₃N₆₀H₉F₉", "forms_relaxed_by_dft": 2, "bonded_neighbours_Å": {"Y29": "N42 2.19, N43 2.19, N39 2.21, N17 2.27"}, "bader_charges_e": {"Y29": 2.0}, "gap_eV": {"r²SCAN+rVV10": 1.13, "HSE06-D3(BJ)": 1.62}, "band_edges_from_the_vacuum_eV": {"r²SCAN+rVV10": {"highest_filled": -4.81, "lowest_empty": -3.68}, "HSE06-D3(BJ)": {"highest_filled": -4.91, "lowest_empty": -3.29}}, "dipole_e_Å": 1.14, "positions_Å": "N17 1.80 3.12 18.90; Y29 1.87 3.24 16.64; N39 0.85 1.48 15.78; N42 3.84 3.17 15.69; N43 0.83 4.92 15.69"}, {"state": "Y in the fifth atomic layer", "formula": "Ga₆₂YB₃N₆₀H₉F₉", "forms_relaxed_by_dft": 2, "bonded_neighbours_Å": {"Y51": "N65 2.19, N63 2.19, N61 2.19, N39 2.26"}, "bader_charges_e": {"Y51": 2.0}, "gap_eV": {"r²SCAN+rVV10": 1.16, "HSE06-D3(BJ)": 1.66}, "band_edges_from_the_vacuum_eV": {"r²SCAN+rVV10": {"highest_filled": -4.87, "lowest_empty": -3.71}, "HSE06-D3(BJ)": {"highest_filled": -4.97, "lowest_empty": -3.31}}, "dipole_e_Å": 1.06, "positions_Å": "N39 0.92 1.59 16.26; Y51 0.92 1.59 14.00; N61 1.92 -0.14 13.11; N63 -1.08 1.59 13.12; N65 1.92 3.32 13.12"}]}, "notes_on_the_results": {"doubts": ["As DFT relaxed the state “Y in the fifth atomic layer”, Ga3–N39 formed.", "The slab is bonded otherwise in the state “Y in an adatom's place” than in “Y in the fifth atomic layer” (Ga3–N39 parted), so the energy between them includes that rebuilding.", "The slab is bonded otherwise in the state “Y in the top atomic layer (a site that bears an adatom)” than in “Y in the fifth atomic layer” (Ga3–N39 parted), so the energy between them includes that rebuilding.", "The slab is bonded otherwise in the state “Y in the top atomic layer (a threefold site)” than in “Y in the fifth atomic layer” (Y3–N39 parted), so the energy between them includes that rebuilding.", "The slab is bonded otherwise in the state “Y in the third atomic layer” than in “Y in the fifth atomic layer” (Ga3–N39 parted), so the energy between them includes that rebuilding.", "In the state “Y in an adatom's place”, N16–Y143 has opened to 3.03 Å, so the dopant doesn't have all of that site's bonds."]}, "run_times": ["r²SCAN+rVV10 relaxation in our DFT code, with the learned potential PET-MAD choosing the steps, 7 runs (144 atoms): 142 to 325 s each on 16 vCPUs (AMD EPYC, Intel Xeon).", "r²SCAN+rVV10 single point in our DFT code, with a search for lower electronic states, 7 runs (144 atoms): 300 to 741 s each on 16 vCPUs (AMD EPYC, Intel Xeon).", "rev-vdW-DF2 single point in our DFT code, with a search for lower electronic states, 5 runs (144 atoms): 271 to 792 s each on 16 vCPUs (AMD EPYC, Intel Xeon).", "RPBE single point in our DFT code, with a search for lower electronic states, 5 runs (144 atoms): 127 to 284 s each on 16 vCPUs (AMD EPYC, Intel Xeon).", "HSE06-D3(BJ) single point in our DFT code, with a search for lower electronic states, 4 runs (144 atoms): 1,160 to 4,045 s each on 16 vCPUs (AMD EPYC, Intel Xeon).", "a run of our DFT code that needed more memory, 2 runs (144 atoms): 974 to 1,652 s each on 16 vCPUs (AMD EPYC).", "ωB97M-V single point in our DFT code, with a search for lower electronic states, 2 runs (144 atoms): 71 to 80 s each on one H100.", "HSE06-D3(BJ) single point in our DFT code, with a search for lower electronic states (144 atoms): 34 s on one H100."]}